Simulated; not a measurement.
{"material": "amorphous Sb₂₂Se₇₈", "family": "infrared chalcogenide glasses", "design": {"base": "Se", "second": "Sb", "second_percent": 22, "third": null, "third_percent": 0, "fourth": null, "fourth_percent": 0}, "nominal_atomic_percent": {"Sb": 22.0, "Se": 78.0}, "method": "A learned potential (a NEP) made 4 melts of about 100 atoms at 1400 K. The DFT code then cooled them on r²SCAN+rVV10's own forces, from 1200 to 300 K at 14 K/ps under 0.3 GPa, at Γ, with large-core PAW datasets, a cutoff of 300 eV, a smearing of 0.15 eV, steps of 10 fs and a loose convergence of the electrons. It then relaxed the atoms and the volume at 0 K, with its usual datasets. The load was chosen to bring six trial glasses near their measured densities when a learned potential cooled them. So fast a quench leaves more disorder than a real glass has, and the composition may really crystallise or unmix. The DFT code calculated the cells in r²SCAN+rVV10 at Γ, without spin. A cell counts as relaxed if no force is over 0.15 eV/Å. A learned potential proposes how the ions follow a strain or a field, and directions in which it slides are pinned. That can leave one cell's modulus a fifth too high. The moduli are Voigt's averages, an upper bound. Neighbours are counted within 0.4 Å of the sum of their covalent radii but not across four-membered rings, and their means are over the atoms. The mean bond length averages each kind of bond's median. The formation energy is from the elements' crystals, in the same build and at the same cutoff but on their own k-meshes, with no correction. The electrons' responses are plain r²SCAN's. ε∞ and the Born charges are by perturbation theory, on a shifted 2×2×2 mesh. The spectrum is the DFT code's, of independent electrons on a 2×2×2 mesh, with the empty bands raised by HSE06's shift. Tauc's line is fitted where α is 100,000 to 400,000 per cm. The index is at 1550 nm, from that spectrum alone. The index leaves out the defects' absorption, below the Tauc gap or under 0.25 eV in r²SCAN. From that cut up to the foot of the range of Tauc's fit, or to 0.2 eV above the cut if that is higher, ε₂ is capped by a curve of Tauc's form, (1 − cut/E)², which is scaled to meet the spectrum there, so that ε₂ falls to zero with no step. That shape is a choice. The index's standard error holds the cut and the cap still. A nearly gapless cell's index can be a fifth from the others'. In plain r²SCAN the mean gap of the cells is 1.14 eV at Γ, but 0.99 eV on the spectrum's mesh, so a gap at Γ can overstate a cell's band gap.", "check_against_measurements": "None of these values has been checked against measurements.", "density_g_per_cm3": {"mean": 4.681, "standard_error": 0.016, "cells": 4}, "youngs_modulus_gpa": null, "refractive_index": {"mean": 2.868, "standard_error": 0.018, "cells": 4}, "static_dielectric_constant": {"mean": 14.03, "standard_error": 1.197, "cells": 3}, "tauc_gap_ev": {"mean": 1.442, "standard_error": 0.018, "cells": 4}, "mean_coordination": {"mean": 2.255, "standard_error": 0.01, "cells": 4}, "mean_bond_length_angstrom": {"mean": 2.513, "standard_error": 0.003, "cells": 4}, "formation_energy_ev_per_atom": {"mean": -0.051, "standard_error": 0.002, "cells": 4}, "reuss_lower_bound_on_youngs_modulus_gpa": null, "neighbours": {"Sb": {"Se": {"number": 3.057, "median_distance_angstrom": 2.616}}, "Se": {"Sb": {"number": 0.862, "median_distance_angstrom": 2.616}, "Se": {"number": 1.167, "median_distance_angstrom": 2.362}}}, "spectrum": {"note": "Near and below the gap it includes the defect states that so fast a quench leaves. There one cell's transition can dominate, and so coarse a mesh can exaggerate it.", "photon_energy_ev": [0.4, 0.9, 1.4, 1.9, 2.4, 2.9, 3.4, 3.9, 4.4], "epsilon_2": [0.0, 0.0, 2.357, 1.498, 5.243, 7.929, 9.85, 10.475, 10.069]}, "each_cells_hse06_gap_between_levels_at_gamma_ev": [1.624, 1.425, 1.739, 1.721], "hse06_shift_of_the_spectrum_ev": 0.498, "each_cells_refractive_index": [2.873, 2.914, 2.833, 2.849], "notes_on_the_results": {"why_null": "Values of youngs_modulus_gpa and reuss_lower_bound_on_youngs_modulus_gpa that aren't known to be sound are left out.", "remarks": ["Cell 4 gave no elastic constants. The learned potential, which proposes the ions' moves, kept sliding into other minima.", "Cell 4 gave no ions' response. The learned potential, which proposes the ions' moves, kept sliding into other minima.", "HSE06's highest filled and lowest empty levels at Γ may be a defect's.", "HSE06's shift is how much further apart it puts the six levels on each side of the gap, on average, than r²SCAN does.", "Tauc's line is fitted to the cells' mean r²SCAN spectrum of independent electrons, raised by HSE06's shift, where α is 100,000 to 400,000 cm⁻¹.", "The cells that have a spectrum have a mean density of 4.681 g/cm³.", "The index depends on the place and the shape of its cut. With a linear ramp from 0.2 eV below the cut to 0.2 eV above it, in place of the cap, it would be 2.890."]}, "run_times": ["melt and quench on a learned NEP in LAMMPS, and an anneal on PET-MAD-S 1.6, of which only 4 hot melts are used here, 6 runs (100 atoms): 1,025 to 1,076 s each on 4 vCPUs (AMD EPYC).", "r²SCAN+rVV10 dynamics in the DFT code, for one of a quench's four stages, 16 runs (100 atoms): 2,268 to 7,072 s each on 16 vCPUs (AMD EPYC, Intel Xeon).", "r²SCAN+rVV10 relaxation, 4 runs (100 atoms): 102 to 358 s each on 8 vCPUs (AMD EPYC, Intel Xeon).", "r²SCAN+rVV10 elastic constants in the DFT code, with the ions' moves proposed by the learned potential PET-MAD-S 1.6, 3 runs (100 atoms): 266 to 663 s each on 16 vCPUs (Intel Xeon).", "r²SCAN optical spectrum and HSE06 levels in the DFT code, 4 runs (100 atoms): 212 to 410 s each on 16 vCPUs (Intel Xeon).", "elastic constants in the DFT code, with no result: 149 s on 16 vCPUs (Intel Xeon).", "r²SCAN response to a field in the DFT code, 4 runs (100 atoms): 511 to 3,299 s each on 16 vCPUs (AMD EPYC, Intel Xeon).", "r²SCAN+rVV10 force constants in the DFT code, along moves proposed by the learned potential PET-MAD-S 1.6, 3 runs (100 atoms): 140 to 275 s each on 16 vCPUs (AMD EPYC, Intel Xeon).", "r²SCAN+rVV10 force constants in the DFT code, with no result: 135 s on 16 vCPUs (Intel Xeon)."]}